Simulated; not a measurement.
{"formula": "CaBO2(OH)", "space_group": "P2_1/c", "property": "phonon spectrum", "method": {"name": "harmonic phonons by finite displacements in r²SCAN", "program": "The DFT code for the forces and phonopy 4.13 for the interpolation, with our own scripts for the force constants and sums", "known_error": "In our tests of r²SCAN on insulators without moments, the highest optical frequency at Γ, without any longitudinal shift, was typically 1.3% from the measured one (91 crystals) and the entropy at 298 K 1.2% (62), with nine in ten within about 6 and 4%, but one soft polar mode was 30% too low."}, "notes": ["The force constants are from frozen waves at 8 distinct wavevectors, on a superlattice that is at least 7 Å across.", "The LO–TO splitting is from Born charges and ε∞ found by perturbation theory with r²SCAN.", "The sums over the modes are given whether or not the crystal survives to each temperature, and leave out anharmonicity and thermal expansion.", "An instability between the calculated wavevectors could be missed, as could a weak one to a uniform strain.", "The Debye temperature is that of a Debye spectrum with the same mean frequency, and can lie far from the usual one, which rests on the sound waves.", "The dispersion's lines are in the reciprocal axes of the conventional cell, and run from Γ up to the wave that doubles the primitive cell. A point with * is interpolated, which is least sure for the lowest branches, and can make a real mode imaginary. At ζ = 0 the longitudinal modes have their shift for that direction. On a superlattice under 10 Å across, a low mode with * can be off by half or more, as one was in our test of HfVGe. Here the interpolation may well make the lowest modes too soft.", "Wavevectors q are in the reciprocal axes of the conventional cell.", "The remaining notes are on the crystal's structure and ground state.", "The gap in r²SCAN is typically 20 to 30% too narrow, by our tests."], "caution": "Some of these results are doubtful; see the notes after them.", "structure": {"cell": {"a": 3.549, "b": 9.538, "c": 8.035, "beta": 110.96}, "sites": [["Ca", "4e", 0.0787, 0.0073, 0.2881], ["H", "4e", 0.2032, 0.7379, 0.6481], ["B", "4e", 0.2886, 0.2369, 0.0748], ["O", "4e", -0.0085, 0.1679, 0.9318], ["O", "4e", 0.3104, 0.1204, 0.5738], ["O", "4e", 0.4793, 0.6534, 0.2903]], "relaxed_in": "r²SCAN", "starting_structure": "a calculated one from the Materials Project"}, "values": {"has_imaginary_modes": false, "highest_frequency_cm-1": 2936, "optical_frequencies_at_gamma_cm-1": [77, 106, 118, 127, 128, 135, 136, 164, 166, 177, 182, 186, 202, 229, 237, 243, 244, 253, 254, 265, 266, 276, 286, 287, 302, 304, 305, 309, 317, 322, 324, 344, 349, 555, 560, 562, 573, 595, 601, 602, 602, 709, 710, 718, 719, 904, 904, 921, 923, 1035, 1036, 1044, 1046, 1200, 1203, 1239, 1264, 1314, 1316, 1321, 1330, 1435, 1435, 1482, 1557, 2816, 2826, 2893, 2936], "frequencies_at_zone_boundary_cm-1": {"q = (0, 1/2, 0)": [50, 50, 78, 78, 121, 121, 126, 126, 147, 147, 152, 152, 167, 167, 194, 194, 218, 218, 246, 246, 255, 255, 269, 269, 274, 274, 286, 286, 308, 308, 319, 319, 345, 345, 386, 386, 557, 557, 570, 570, 598, 598, 603, 603, 710, 710, 718, 718, 904, 904, 923, 923, 1035, 1035, 1045, 1045, 1203, 1203, 1272, 1272, 1313, 1313, 1333, 1333, 1435, 1435, 1549, 1549, 2821, 2821, 2933, 2933], "q = (0, 0, 1/2)": [68, 68, 96, 96, 110, 110, 122, 122, 156, 156, 163, 163, 190, 190, 215, 215, 229, 229, 236, 236, 240, 240, 260, 260, 281, 281, 290, 290, 303, 303, 309, 309, 312, 312, 362, 362, 566, 566, 578, 578, 599, 599, 607, 607, 715, 715, 717, 717, 911, 911, 913, 913, 1043, 1043, 1049, 1049, 1240, 1240, 1250, 1250, 1305, 1305, 1353, 1353, 1460, 1460, 1506, 1506, 2861, 2861, 2910, 2910], "q = (0, 1/2, 1/2)": [69, 69, 98, 98, 109, 109, 128, 128, 133, 133, 166, 166, 187, 187, 218, 218, 235, 235, 236, 236, 248, 248, 262, 262, 288, 288, 293, 293, 300, 300, 305, 305, 319, 319, 345, 345, 567, 567, 578, 578, 599, 599, 606, 606, 715, 715, 716, 716, 911, 911, 913, 913, 1045, 1045, 1046, 1046, 1241, 1241, 1245, 1245, 1307, 1307, 1350, 1350, 1468, 1468, 1503, 1503, 2861, 2861, 2907, 2907], "q = (1/2, 0, 0)": [85, 113, 122, 129, 131, 133, 136, 154, 165, 170, 170, 178, 179, 187, 211, 216, 220, 241, 248, 248, 270, 275, 276, 276, 280, 287, 300, 302, 303, 315, 318, 320, 326, 340, 343, 359, 562, 563, 565, 566, 595, 596, 596, 601, 729, 731, 737, 738, 902, 906, 919, 919, 1036, 1037, 1054, 1055, 1193, 1203, 1233, 1235, 1287, 1288, 1314, 1325, 1435, 1436, 1469, 1479, 2827, 2828, 2880, 2888], "q = (1/2, 1/2, 0)": [98, 98, 128, 128, 141, 141, 144, 144, 154, 154, 179, 179, 183, 183, 214, 214, 240, 240, 246, 246, 271, 271, 278, 278, 291, 291, 294, 294, 300, 300, 314, 314, 339, 339, 353, 353, 559, 559, 569, 569, 596, 596, 598, 598, 730, 730, 737, 737, 904, 904, 919, 919, 1036, 1036, 1054, 1054, 1198, 1198, 1233, 1233, 1287, 1287, 1321, 1321, 1436, 1436, 1474, 1474, 2827, 2827, 2885, 2885], "q = (1/2, 1/2, 1/2)": [120, 120, 124, 124, 147, 147, 150, 150, 166, 166, 179, 179, 197, 197, 208, 208, 233, 233, 245, 245, 266, 266, 277, 277, 289, 289, 289, 289, 303, 303, 309, 309, 333, 333, 345, 345, 568, 568, 572, 572, 592, 592, 599, 599, 734, 734, 735, 735, 911, 911, 913, 913, 1045, 1045, 1046, 1046, 1218, 1218, 1226, 1226, 1293, 1293, 1297, 1297, 1458, 1458, 1459, 1459, 2853, 2853, 2860, 2860], "q = (1/2, 0, 1/2)": [123, 123, 130, 130, 141, 141, 149, 149, 164, 164, 175, 175, 199, 199, 211, 211, 225, 225, 250, 250, 267, 267, 280, 280, 284, 284, 296, 296, 300, 300, 308, 308, 330, 330, 348, 348, 569, 569, 571, 571, 594, 594, 597, 597, 733, 733, 736, 736, 910, 910, 914, 914, 1045, 1045, 1046, 1046, 1219, 1219, 1225, 1225, 1290, 1290, 1299, 1299, 1455, 1455, 1462, 1462, 2854, 2854, 2860, 2860]}, "dispersion_cm-1": {"(ζ, 0, 0)": {"ζ = 0": [0, 0, 0, 77, 106, 118, 127, 130, 135, 136, 164, 166, 177, 182, 194, 202, 229, 237, 243, 244, 253, 265, 266, 271, 276, 287, 291, 302, 304, 309, 317, 322, 324, 344, 349, 353, 555, 560, 562, 583, 595, 601, 602, 621, 710, 718, 719, 728, 904, 904, 921, 923, 1035, 1035, 1044, 1046, 1203, 1239, 1259, 1264, 1314, 1316, 1321, 1363, 1435, 1437, 1482, 1557, 2816, 2888, 2893, 2936], "ζ = 1/4*": [90, 99, 111, 124, 132, 138, 148, 156, 162, 172, 180, 190, 196, 202, 208, 211, 216, 224, 229, 232, 247, 257, 259, 266, 276, 281, 292, 292, 296, 311, 318, 322, 323, 327, 340, 366, 565, 568, 573, 573, 593, 593, 600, 606, 725, 725, 725, 735, 908, 908, 915, 915, 1036, 1036, 1050, 1054, 1223, 1231, 1231, 1247, 1292, 1295, 1320, 1325, 1454, 1461, 1463, 1494, 2852, 2855, 2875, 2890], "ζ = 1/2": [85, 113, 122, 129, 131, 133, 136, 154, 165, 170, 170, 178, 179, 187, 211, 216, 220, 241, 248, 248, 270, 275, 276, 276, 280, 287, 300, 302, 303, 315, 318, 320, 326, 340, 343, 359, 562, 563, 565, 566, 595, 596, 596, 601, 729, 731, 737, 738, 902, 906, 919, 919, 1036, 1037, 1054, 1055, 1193, 1203, 1233, 1235, 1287, 1288, 1314, 1325, 1435, 1436, 1469, 1479, 2827, 2828, 2880, 2888]}, "(0, ζ, 0)": {"ζ = 0": [0, 0, 0, 77, 106, 118, 127, 128, 135, 136, 165, 166, 177, 182, 186, 202, 229, 240, 243, 244, 253, 254, 265, 268, 276, 286, 287, 304, 305, 309, 310, 322, 324, 344, 348, 417, 555, 560, 562, 573, 596, 601, 602, 603, 709, 710, 718, 719, 904, 905, 921, 923, 1035, 1035, 1044, 1046, 1200, 1203, 1264, 1286, 1314, 1321, 1324, 1330, 1435, 1435, 1542, 1557, 2816, 2826, 2929, 2936], "ζ = 1/4*": [26, 42, 69, 75, 100, 120, 127, 128, 132, 139, 157, 164, 170, 183, 194, 209, 219, 225, 243, 246, 248, 255, 265, 271, 274, 282, 286, 291, 306, 310, 316, 321, 342, 348, 352, 409, 555, 560, 564, 573, 597, 600, 602, 603, 709, 710, 718, 719, 904, 905, 922, 923, 1035, 1035, 1044, 1046, 1201, 1203, 1266, 1281, 1313, 1316, 1330, 1331, 1435, 1435, 1544, 1554, 2818, 2825, 2931, 2935], "ζ = 1/2": [50, 50, 78, 78, 121, 121, 126, 126, 147, 147, 152, 152, 167, 167, 194, 194, 218, 218, 246, 246, 255, 255, 269, 269, 274, 274, 286, 286, 308, 308, 319, 319, 345, 345, 386, 386, 557, 557, 570, 570, 598, 598, 603, 603, 710, 710, 718, 718, 904, 904, 923, 923, 1035, 1035, 1045, 1045, 1203, 1203, 1272, 1272, 1313, 1313, 1333, 1333, 1435, 1435, 1549, 1549, 2821, 2821, 2933, 2933]}, "(0, 0, ζ)": {"ζ = 0": [0, 0, 0, 77, 106, 118, 127, 135, 136, 153, 164, 166, 177, 182, 187, 202, 229, 237, 243, 245, 253, 257, 265, 266, 276, 287, 298, 302, 304, 309, 317, 322, 324, 344, 344, 349, 555, 560, 562, 582, 595, 601, 602, 624, 710, 715, 718, 719, 904, 904, 921, 924, 1035, 1044, 1046, 1053, 1203, 1239, 1259, 1264, 1314, 1316, 1321, 1388, 1435, 1440, 1482, 1557, 2816, 2890, 2893, 2936], "ζ = 1/4*": [35, 50, 72, 85, 109, 120, 125, 131, 144, 145, 155, 174, 183, 188, 196, 209, 224, 237, 240, 244, 246, 257, 259, 265, 277, 285, 293, 299, 300, 307, 311, 316, 318, 324, 351, 363, 560, 564, 569, 581, 596, 601, 601, 618, 711, 716, 717, 718, 905, 907, 919, 920, 1039, 1044, 1047, 1052, 1216, 1242, 1257, 1258, 1305, 1314, 1332, 1375, 1441, 1465, 1476, 1542, 2831, 2885, 2896, 2927], "ζ = 1/2": [68, 68, 96, 96, 110, 110, 122, 122, 156, 156, 163, 163, 190, 190, 215, 215, 229, 229, 236, 236, 240, 240, 260, 260, 281, 281, 290, 290, 303, 303, 309, 309, 312, 312, 362, 362, 566, 566, 578, 578, 599, 599, 607, 607, 715, 715, 717, 717, 911, 911, 913, 913, 1043, 1043, 1049, 1049, 1240, 1240, 1250, 1250, 1305, 1305, 1353, 1353, 1460, 1460, 1506, 1506, 2861, 2861, 2910, 2910]}}, "density_of_states": {"bin_width_cm-1": 200, "percent_of_modes": [19, 31, 9, 8, 6, 6, 11, 6, 0, 0, 0, 0, 0, 0, 6]}, "mean_frequency_cm-1": 709, "mean_frequency_by_element_cm-1": {"Ca": 222, "H": 1685, "B": 902, "O": 481}, "debye_temperature_of_the_mean_frequency_K": 1360, "widest_gap_cm-1": 1259, "branch_groups": [{"branches": 36, "range_cm-1": [0, 417], "kinetic_energy_percent": {"O": 59, "Ca": 33}}, {"branches": 8, "range_cm-1": [555, 632], "kinetic_energy_percent": {"O": 88}}, {"branches": 4, "range_cm-1": [709, 750], "kinetic_energy_percent": {"B": 77, "O": 22}}, {"branches": 4, "range_cm-1": [902, 924], "kinetic_energy_percent": {"O": 95}}, {"branches": 4, "range_cm-1": [1035, 1065], "kinetic_energy_percent": {"H": 93}}, {"branches": 8, "range_cm-1": [1192, 1400], "kinetic_energy_percent": {"B": 58, "O": 26, "H": 16}}, {"branches": 4, "range_cm-1": [1432, 1557], "kinetic_energy_percent": {"H": 61, "B": 28, "O": 10}}, {"branches": 4, "range_cm-1": [2816, 2936], "kinetic_energy_percent": {"H": 93}}], "zero_point_energy_meV_per_atom": 131.8, "vibrational_free_energy_meV_per_atom": {"50 K": 132, "100 K": 131, "200 K": 124, "298 K": 112, "600 K": 49, "1000 K": -82}, "vibrational_entropy_J_per_K_mol_atoms": {"50 K": 0.7, "100 K": 3.2, "200 K": 9.1, "298 K": 14.1, "600 K": 25.8, "1000 K": 36.5}, "isochoric_heat_capacity_J_per_K_mol_atoms": {"50 K": 1.8, "100 K": 5.9, "200 K": 11.0, "298 K": 14.1, "600 K": 19.3, "1000 K": 22.1}, "isochoric_specific_heat_at_298_K_J_per_g_K": 0.846, "mean_on_site_force_constant_N_per_m": {"Ca": 139, "H": 210, "B": 640, "O": 365}, "rms_displacement_along_one_axis_at_298_K_Å": null, "rms_displacement_along_one_axis_at_0_K_Å": null, "rms_displacement_by_axis_at_298_K_Å": null}, "ground_state": {"method": "r²SCAN", "program": "dft", "energy_above_hull_meV_per_atom": 0, "magnetic_order": "none"}, "notes_on_the_results": {"notes": ["No mode is imaginary at the wavevectors that were calculated. Between them the interpolation dips to 27i cm⁻¹ in a few modes, which is probably its own error. Calculated directly at q = (1/6, 0, −1/3), where it gave 27i, the lowest mode is 41 cm⁻¹.", "The optical frequencies at Γ are without the shift of the longitudinal modes, which takes none above the highest.", "The zone's boundary is listed only where a wave doubles the cell. The softest mode there has 49% of its kinetic energy on O and 43% on Ca, and moves the atoms mostly along a.", "The displacements are unsettled and may be far off, and the sums at 50 to 200 K are less sure than the rest, since they rest on the longest waves, which the interpolation makes too soft.", "The remaining notes are on the crystal's structure and ground state.", "Learned potentials relaxed some other structures of this formula and put them higher, and DFT didn't calculate them, so one may still be lower."]}, "run_times": {"this_property": ["r²SCAN single point, 38 runs (24 atoms, 48 k-points): 14 to 22 s each on 4 vCPUs (AMD EPYC), summing to 12 min.", "r²SCAN single point, 145 runs: from 8 s (48 atoms, 24 k-points) to 42 s (144 atoms, 8 k-points) on 16 vCPUs (AMD EPYC), summing to 39 min.", "r²SCAN DFPT permittivity and Born charges with their ground state (24 atoms, 40 k-points, further k-points of its own for the field's response): 15 s on 16 vCPUs (AMD EPYC).", "phonopy, phonon spectrum and thermal properties from given force constants (24 atoms): 8 s on 4 vCPUs (AMD EPYC).", "phonopy, phonon density of states from given force constants (24 atoms): 4 s on 4 vCPUs (AMD EPYC).", "phonopy, phonon dispersion from given force constants (24 atoms): 2 s on 4 vCPUs (AMD EPYC).", "Together these used 11 vCPU-hours."]}}